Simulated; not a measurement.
{"formula": "SrGeO3", "space_group": "C2/c", "property": "elastic stiffness", "method": {"name": "r²SCAN, from the stresses under strains of about 1% with the atoms relaxed, at 0 K", "program": "dft", "known_error": "In our tests of r²SCAN on semiconductors and insulators without moments, the bulk modulus was typically 6% from the measured one (167 crystals), and the shear modulus 4%, mostly too high (57)."}, "notes": ["The constants are the independent ones, in Voigt's notation, with x along a and y in the plane of a and b.", "The first three moduli are a polycrystal's, as Hill's means of Reuss's and Voigt's bounds, and they give the sound speeds and the Debye temperature. The hydrostatic bulk modulus is a single crystal's, in the limit of zero pressure. The minimum conductivity is Cahill's estimate of what vibrations alone would carry in the same solid fully disordered, at high temperature, and isn't the crystal's.", "An elastically stable crystal can still have unstable vibrations.", "The remaining notes are on the crystal's structure and ground state.", "A crystal with this formula and space group has been made, but this one began from another, predicted structure, and needn't have the same arrangement of atoms.", "The gap in r²SCAN is typically 20 to 30% too narrow, by our tests."], "caution": "The crystal's structure or ground state is in some doubt; see the notes after the results.", "structure": {"cell": {"a": 10.736, "b": 10.325, "c": 5.53, "beta": 100.53}, "sites": [["Sr", "4e", 0, 0.1006, 0.25], ["Sr", "4e", 0, 0.6793, 0.25], ["Ge", "8f", 0.2153, 0.4084, 0.2611], ["O", "8f", 0.122, 0.1009, 0.6764], ["O", "8f", 0.1314, 0.2732, 0.1574], ["O", "8f", 0.1552, 0.4699, 0.5265]], "relaxed_in": "r²SCAN", "starting_structure": "a calculated one from the Alexandria database"}, "values": {"bulk_modulus_GPa": 84.2, "shear_modulus_GPa": 36.3, "young_modulus_GPa": 95.2, "poisson_ratio": 0.31, "elastically_stable": true, "elastic_constants_GPa": {"C11": 146, "C12": 67.4, "C13": 53.9, "C22": 110, "C23": 59.9, "C33": 157, "C44": 46.5, "C55": 34.0, "C66": 43.8, "C15": 8.4, "C25": -5.9, "C35": 30.1, "C46": -8.7}, "density_g_per_cm3": 4.59, "hydrostatic_bulk_modulus_GPa": 82.4, "bulk_modulus_bounds_GPa": [82.4, 86.1], "shear_modulus_bounds_GPa": [32.3, 40.3], "universal_anisotropy_index": 1.3, "bulk_over_shear_modulus": 2.32, "young_moduli_along_x_y_z_GPa": [99.7, 59.8, 91.3], "linear_compressibilities_along_x_y_z_per_TPa": [3.45, 4.51, 4.18], "longitudinal_sound_speed_km_per_s": 5.38, "transverse_sound_speed_km_per_s": 2.81, "mean_sound_speed_km_per_s": 3.15, "debye_temperature_K": 379, "minimum_lattice_thermal_conductivity_W_per_m_K": 1.0}, "measured": ["Measured on SrGeO3 (Pm-3m): bulk modulus 203 GPa (powder, synchrotron X-ray diffraction at 22-55 GPa).", "Measured on SrGeO3 (triclinic, P-1): density 4.47 g/cm³ (direct density measurement)."], "ground_state": {"method": "r²SCAN", "program": "dft", "energy_above_hull_meV_per_atom": 49, "magnetic_order": "none"}, "notes_on_the_results": {"notes": ["The remaining notes are on the crystal's structure and ground state.", "The crystal lies 49 meV per atom above another structure of this formula, a measured one (COD 1530475) in space group P-1."]}, "run_times": {"this_property": ["r²SCAN relaxation in a fixed cell for the elastic constants, 9 runs (20 atoms, 75 k-points): from 6 s (3 steps) to 24 s (7 steps) on 16 vCPUs, summing to 2.7 min."]}}